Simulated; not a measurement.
{"formula": "Zr3VFe8", "space_group": "R3m", "property": "electric field gradients and quadrupole couplings", "method": {"name": "r²SCAN", "program": "dft", "known_error": "In our tests on 74 crystals, none a known magnet or with a U, 83 quadrupole couplings lay typically 10% from the measured ones, but small ones can be far off, and in four salts with nearly degenerate d orbitals Fe's Mössbauer splittings were mostly 1.6 to 3 times too large."}, "notes": ["The gradients are for atoms at rest. Vzz is the tensor's principal value of largest size. A coupling is the size of eQVzz/h, for the isotope's tabulated quadrupole moment Q (Stone, IAEA, INDC(NDS)-0833, 2021). A site's number counts its element's sites in the structure's order.", "The gradients are those of the magnetic state, whose order, uneven filling of the orbitals or slight distortion can give a site a gradient or an asymmetry that the structure's symmetry forbids. Where it makes a site's atoms differ, the largest is given. An NQR line leaves out the hyperfine field of that order, which would split it.", "The remaining notes are on the crystal's structure and ground state.", "r²SCAN puts the magnetic metals Cr, Fe and Co too low in energy beside many of their compounds, so one that has been made can seem unstable, most of all where that element is among its competing phases.", "r²SCAN can give a metal moments that are too large, or that the real one lacks, and can choose the wrong order."], "caution": "Some of these results are doubtful; see the notes after them.", "values": {"sites": {"Zr1": {"Vzz_1e21_V_per_m2": 0.01}, "Zr2": {"Vzz_1e21_V_per_m2": 0.09, "asymmetry": 0.0, "isotope": "91Zr", "quadrupole_coupling_size_MHz": 0.394, "highest_NQR_line_MHz": 0.118}, "Zr3": {"Vzz_1e21_V_per_m2": 0.18, "asymmetry": 0.0, "isotope": "91Zr", "quadrupole_coupling_size_MHz": 0.767, "highest_NQR_line_MHz": 0.23}, "V": {"Vzz_1e21_V_per_m2": 0.18, "asymmetry": 0.0, "Vzz_axis": "along c (towards a neighbouring Zr)", "isotope": "51V", "quadrupole_coupling_size_MHz": 0.22, "highest_NQR_line_MHz": 0.047}, "Fe1": {"Vzz_1e21_V_per_m2": -6.43, "asymmetry": 0.0}, "Fe2": {"Vzz_1e21_V_per_m2": -4.92, "asymmetry": 0.0}, "Fe3": {"Vzz_1e21_V_per_m2": -5.76, "asymmetry": 0.13}, "Fe4": {"Vzz_1e21_V_per_m2": -6.02, "asymmetry": 0.07}}}, "structure": {"cell": {"a": 4.963, "c": 24.284}, "sites": [["Zr", "3a", 0, 0, 0], ["Zr", "3a", 0, 0, 0.1268], ["Zr", "3a", 0, 0, 0.505], ["V", "3a", 0, 0, 0.6282], ["Fe", "3a", 0, 0, 0.3146], ["Fe", "3a", 0, 0, 0.8152], ["Fe", "9b", 0.1666, 0.8334, 0.3973], ["Fe", "9b", 0.1673, 0.8327, 0.8994]], "relaxed_in": "r²SCAN", "starting_structure": "a calculated one, made by putting other elements into a structure from the Materials Project or the Crystallography Open Database and relaxing it with the learned potential PET-OMat"}, "ground_state": {"method": "r²SCAN", "program": "dft", "energy_above_hull_meV_per_atom": 45, "magnetic_order": "ferrimagnetic"}, "notes_on_the_results": {"notes": ["By Löwdin's projections, V's d orbitals hold 3.79 electrons, and dxy + dx²−y² − (dxz + dyz)/2 − dz² is +0.01, with z along the axis of Vzz. These counts move charge from anions to cations, so they compare only between sites with like neighbours, and to about 0.03 electron. A positive imbalance makes Vzz more positive, but uneven p orbitals, which aren't counted, often outweigh it.", "At Zr1, Zr2, Zr3, Fe1, Fe2, Fe3 and Fe4, a coarser mesh of k-points may change the gradient by up to a quarter, or by 0.04 × 10²¹ V/m² where it is small.", "At Zr1 the asymmetry comes out as 0.00, and 91Zr's coupling and highest NQR line as 0.04 and 0.012 MHz. Only Vzz is given as a value, and it shows only that the gradient is near zero, since in a metal so small a one may be mostly the k-mesh's noise."]}, "run_times": {"this_property": ["r²SCAN single point with electric field gradients, 2 runs (12 atoms, spin-polarised): 41 s (500 k-points) and 87 s (1,323 k-points) on 16 vCPUs (AMD EPYC).", "r²SCAN single point (12 atoms, 500 k-points, spin-polarised): 42 s on 16 vCPUs (AMD EPYC).", "Together these used 45 vCPU-minutes."]}}